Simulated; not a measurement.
{"formula": "Cs2SrPbCl6", "space_group": "Fm-3m", "property": "Bader charges", "method": {"name": "r²SCAN+rVV10, with Bader's analysis of the density", "program": "our DFT code", "known_error": "In our tests on over 100 crystals, our DFT code's and VASP's mean charges of an element differed by 0.01 e in the median, and by about 0.3 e at most, in perchlorates, where our DFT code's match a calculation with all the electrons."}, "notes": ["A Bader charge is not an oxidation state: in a salt it's usually smaller, and in an alloy it also counts how the atoms share the space.", "Our own script averages the atoms' charges, and gives any maximum of the density on a bond between two like atoms of a non-metal or metalloid to those atoms.", "The values leave out spin–orbit coupling.", "The remaining notes are on the crystal's structure and ground state.", "Without spin–orbit coupling, the gap in r²SCAN+rVV10 of a halide of Tl or Pb is typically about 10% too narrow.", "With spin–orbit coupling a gap in r²SCAN+rVV10 is usually too narrow, so it needn't be nearer the real one than the gap without."], "structure": {"cell": {"a": 11.267}, "sites": [["Cs", "8c", 0.25, 0.25, 0.25], ["Sr", "4a", 0, 0, 0], ["Pb", "4b", 0.5, 0.5, 0.5], ["Cl", "24e", 0.2494, 0, 0]], "relaxed_in": "r²SCAN+rVV10", "starting_structure": "a calculated one from the Alexandria database"}, "values": {"mean_charges_e": {"Cs": 0.9, "Sr": 1.6, "Pb": 1.34, "Cl": -0.79}, "mean_basin_volumes_Å3": {"Cs": 43.7, "Sr": 17.7, "Pb": 22.7, "Cl": 37.5}}, "ground_state": {"method": "r²SCAN+rVV10", "program": "our DFT code", "energy_above_hull_meV_per_atom": 39, "magnetic_order": "none"}, "run_times": {"this_property": ["Our DFT code, r²SCAN+rVV10 single point with Bader charges (10 atoms, 5×5×5 k-mesh): 30 s on 4 vCPUs (Intel Xeon)."]}}